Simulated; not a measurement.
{"series": "dissociative adsorption, as the site changes (reaction: AsH₃(g) → AsH₂* + H*; crystal: Si; face: (001)-2×1 with rebonded SB steps; cover of the other sites: none)", "what_changes": "the site", "about": "These values are gathered from the members' own records, and the series may have further members that aren't given here. A pair of members is compared in the methods that have both. The methods disagree on it if two put it in opposite orders, each by more than any stated margin, and it's otherwise too close to tell if one is within that margin. Signs are counted likewise. A percentage is null where the mean size is within the margin. Agreement between methods doesn't show that they're right.", "quantities": [{"quantity": "the adsorption energy, in eV", "methods_and_checks": ["Plane-wave PAW DFT on slabs in the DFT code, with no zero-point terms. A learned potential proposed the structures, r²SCAN+rVV10 converged them, and any other method is a single point on those. This sort of step missed our check against measurements. Against 3 measured activation energies of hydrides' and HCl's sticking on Si(001) and Ge(001), with zero-point terms added and the lowest of our mechanisms for each, r²SCAN+rVV10 was off by 0.33 eV on average (98% of their mean size), and too low in each. On the same structures the error was 0.26 eV (77%) in HSE06-D3(BJ), 0.21 eV (62%) in rev-vdW-DF2, 0.19 eV (57%) in RPBE. An apparent activation energy of sticking is only a rough measure of the saddle's energy from the gas. RPBE has no dispersion term, so can put a state that dispersion binds, as it does a large adsorbed molecule, far too high. The methods' agreement is therefore also counted without it."], "members": [{"member": "at the two atoms of the upper terrace's last dimer (bare Si and bare Si)", "note": "Its own record lists a doubt.", "r²SCAN+rVV10": -0.78, "HSE06-D3(BJ)": -1.01, "rev-vdW-DF2": -0.69, "RPBE": -0.36}, {"member": "at two neighbouring rebonded atoms at a step's foot (bare Si and bare Si)", "note": "Its own record lists a doubt.", "r²SCAN+rVV10": -1.05, "HSE06-D3(BJ)": -1.28, "rev-vdW-DF2": -0.89, "RPBE": -0.51}], "agreement": {"margin": 0.03, "all methods but RPBE": {"on_each_member's_sign": {"agree": 2, "disagree": 0}, "on_each_pair's_order": {"agree": 1, "disagree": 0}}, "all methods": {"on_each_member's_sign": {"agree": 2, "disagree": 0}, "on_each_pair's_order": {"agree": 1, "disagree": 0}}, "HSE06-D3(BJ) against r²SCAN+rVV10": {"on_each_member's_sign": {"agree": 2, "disagree": 0}, "on_each_pair's_order": {"agree": 1, "disagree": 0}, "mean_difference": -0.23, "mean_absolute_difference_as_percent_of_the_mean_size": 25.1, "mean_absolute_difference_in_changes_between_members_as_percent_of_their_mean_size": 0.0}, "rev-vdW-DF2 against r²SCAN+rVV10": {"on_each_member's_sign": {"agree": 2, "disagree": 0}, "on_each_pair's_order": {"agree": 1, "disagree": 0}, "mean_difference": 0.125, "mean_absolute_difference_as_percent_of_the_mean_size": 13.7, "mean_absolute_difference_in_changes_between_members_as_percent_of_their_mean_size": 25.9}, "RPBE against r²SCAN+rVV10": {"on_each_member's_sign": {"agree": 2, "disagree": 0}, "on_each_pair's_order": {"agree": 1, "disagree": 0}, "mean_difference": 0.48, "mean_absolute_difference_as_percent_of_the_mean_size": 52.5, "mean_absolute_difference_in_changes_between_members_as_percent_of_their_mean_size": 44.4}}}, {"quantity": "the reaction energy, in eV", "methods_and_checks": ["Plane-wave PAW DFT on slabs in the DFT code, with no zero-point terms. A learned potential proposed the structures, r²SCAN+rVV10 converged them, and any other method is a single point on those. This sort of step missed our check against measurements. Against 3 measured activation energies of hydrides' and HCl's sticking on Si(001) and Ge(001), with zero-point terms added and the lowest of our mechanisms for each, r²SCAN+rVV10 was off by 0.33 eV on average (98% of their mean size), and too low in each. On the same structures the error was 0.26 eV (77%) in HSE06-D3(BJ), 0.21 eV (62%) in rev-vdW-DF2, 0.19 eV (57%) in RPBE. An apparent activation energy of sticking is only a rough measure of the saddle's energy from the gas. RPBE has no dispersion term, so can put a state that dispersion binds, as it does a large adsorbed molecule, far too high. The methods' agreement is therefore also counted without it."], "members": [{"member": "at the two atoms of the upper terrace's last dimer (bare Si and bare Si)", "note": "Its own record lists a doubt.", "r²SCAN+rVV10": -2.38, "HSE06-D3(BJ)": -2.49, "rev-vdW-DF2": -2.16, "RPBE": -1.83}, {"member": "at two neighbouring rebonded atoms at a step's foot (bare Si and bare Si)", "note": "Its own record lists a doubt.", "r²SCAN+rVV10": -2.67, "HSE06-D3(BJ)": -2.74, "rev-vdW-DF2": -2.37, "RPBE": -1.99}], "agreement": {"margin": 0.03, "all methods but RPBE": {"on_each_member's_sign": {"agree": 2, "disagree": 0}, "on_each_pair's_order": {"agree": 1, "disagree": 0}}, "all methods": {"on_each_member's_sign": {"agree": 2, "disagree": 0}, "on_each_pair's_order": {"agree": 1, "disagree": 0}}, "HSE06-D3(BJ) against r²SCAN+rVV10": {"on_each_member's_sign": {"agree": 2, "disagree": 0}, "on_each_pair's_order": {"agree": 1, "disagree": 0}, "mean_difference": -0.09, "mean_absolute_difference_as_percent_of_the_mean_size": 3.6, "mean_absolute_difference_in_changes_between_members_as_percent_of_their_mean_size": 13.8}, "rev-vdW-DF2 against r²SCAN+rVV10": {"on_each_member's_sign": {"agree": 2, "disagree": 0}, "on_each_pair's_order": {"agree": 1, "disagree": 0}, "mean_difference": 0.26, "mean_absolute_difference_as_percent_of_the_mean_size": 10.3, "mean_absolute_difference_in_changes_between_members_as_percent_of_their_mean_size": 27.6}, "RPBE against r²SCAN+rVV10": {"on_each_member's_sign": {"agree": 2, "disagree": 0}, "on_each_pair's_order": {"agree": 1, "disagree": 0}, "mean_difference": 0.615, "mean_absolute_difference_as_percent_of_the_mean_size": 24.4, "mean_absolute_difference_in_changes_between_members_as_percent_of_their_mean_size": 44.8}}}]}